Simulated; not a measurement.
{"formula": "Cs2MgZnF6", "space_group": "R-3m", "property": "relaxed structure and formation energy", "method": {"name": "r²SCAN", "program": "dft", "known_error": "On oxides and halides in our tests, it missed measured formation enthalpies by 0.07 eV per atom and volumes by 1% on average. Its competing phases and elements may have used any of our builds. Put on one zero, their energies agreed within 0.13 meV per atom in nine of ten, but about one magnetic run in fifty ended in another state."}, "notes": ["A learned potential took the relaxation's first steps, and DFT finished it. No distortion of lower symmetry was looked for, except any that an order of spins or orbitals brings, so the crystal may be unstable against one.", "The hull is built from a list of measured and predicted phases of these elements, in the same method. Most of those were relaxed by a learned potential and then loosely by DFT, which in a few left the potential's cell as it was.", "A label such as Cs1 counts that element's sites, in the structure's order.", "The formation energy is relative to bcc Cs, hcp Mg, hcp Zn and F₂ molecules.", "Our list of phases has no other structure of this formula, so none was compared.", "The gap of a halide in r²SCAN is typically 25 to 35% too narrow, by our tests."], "structure": {"cell": {"a": 6.102, "c": 29.519}, "sites": [["Cs", "6c", 0, 0, 0.1295], ["Cs", "6c", 0, 0, 0.286], ["Mg", "6c", 0, 0, 0.4064], ["Zn", "3a", 0, 0, 0], ["Zn", "3b", 0, 0, 0.5], ["F", "18h", 0.1417, 0.8583, 0.4538], ["F", "18h", 0.1664, 0.8336, 0.6276]], "relaxed_in": "r²SCAN", "before_relaxation": {"source": "a calculated one from the Alexandria database", "space_group": "R-3m", "cell": {"a": 6.2, "c": 30.065}, "sites": [["Cs", "6c", 0, 0, 0.1294], ["Cs", "6c", 0, 0, 0.2858], ["Mg", "6c", 0, 0, 0.4066], ["Zn", "3a", 0, 0, 0], ["Zn", "3b", 0, 0, 0.5], ["F", "18h", 0.1419, 0.8581, 0.4537], ["F", "18h", 0.1658, 0.8342, 0.6275]]}}, "values": {"formation_energy_eV_per_atom": -3.139, "energy_above_hull_meV_per_atom": 10, "cohesive_energy_eV_per_atom": 4.12, "band_gap_eV": 6.11, "gap_is_direct": false, "least_direct_gap_eV": 6.13, "density_g_per_cm3": 4.91, "volume_Å3_per_atom": 15.86, "magnetic_order": "none", "dimensions_of_bonding": 3, "is_polar": false, "nearest_neighbours_Å": {"Mg–F": 2.03, "Zn–F": 2.03, "Cs–F": 2.96}, "neighbours": {"Cs1": "12 F (6 at 3.07, 3 at 3.19 and 3 at 3.20 Å) [CsF₁₂ anticuboctahedron]", "Cs2": "12 F (3 at 2.96, 6 at 3.06 and 3 at 3.10 Å) [CsF₁₂ cuboctahedron]", "Mg": "6 F (3 at 2.03 and 3 at 2.05 Å) [MgF₆ octahedron, angles 79 to 98°]", "Zn1": "6 F at 2.11 Å [ZnF₆ octahedron]", "Zn2": "6 F at 2.03 Å [ZnF₆ octahedron, angles 80 to 100°]", "F1 and F2": "1 Zn at 2.03 to 2.11 Å, 1 Mg at 2.03 to 2.05 Å and 4 Cs at 2.96 to 3.20 Å"}, "shortest_distances_of_other_pairs_Å": {"Mg–Zn": 2.76, "Cs–Mg": 3.56, "Cs–Zn": 3.69}, "lowest_mixture_of_other_formulas": [{"formula": "Cs4Zn3F10", "space_group": "Cmce", "share_of_atoms": 0.567, "formation_energy_eV_per_atom": -2.819, "structure_is_from": "the Materials Project"}, {"formula": "Cs7Mg6F19", "space_group": "C2/m", "share_of_atoms": 0.305, "formation_energy_eV_per_atom": -3.472, "structure_is_by_analogy": true}, {"formula": "MgF2", "space_group": "P4_2/mnm", "share_of_atoms": 0.129, "formation_energy_eV_per_atom": -3.835, "structure_is_from": "the Materials Project"}], "energy_above_that_mixture_meV_per_atom": 10}, "notes_on_the_results": {"notes": ["Through its 6 F, Mg shares a face with 1 Zn, and corners with 3 Zn. Through its 6 F, Zn1 shares corners with 6 Mg. Through its 6 F, Zn2 shares faces with 2 Mg. That count leaves out Cs.", "No moments survive from a start with parallel spins.", "The band gap is indirect, from the zone-boundary point k = (0.5, 0, 0.5) to Γ. The least direct gap lies at Γ. Here k is in the reciprocal axes of the conventional cell."]}, "run_times": {"relaxation_and_ground_state": ["The learned potential PET-MAD, first guess at the structure, which DFT may not use (20 atoms): 11 s on 4 vCPUs (Intel Xeon).", "r²SCAN single point, 2 runs (20 atoms): 15 s (108 k-points) and 25 s (32 k-points, spin-polarised) on 4 vCPUs (Intel Xeon).", "r²SCAN relaxation (20 atoms, 32 k-points, 4 steps): 17 s on 4 vCPUs (Intel Xeon).", "r²SCAN single point with band energies (20 atoms, 32 k-points, bands at 40 k-points): 18 s on 16 vCPUs (Intel Xeon).", "r²SCAN single point with band energies (20 atoms, 32 k-points, bands at 16 k-points): 16 s on 4 vCPUs (Intel Xeon).", "Together these used 10 vCPU-minutes."]}}